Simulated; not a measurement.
{"formula": "Sr2AgGa4Al3", "space_group": "P-4m2", "property": "orbital make-up of the electronic states", "method": {"name": "r²SCAN, with Löwdin's projections of the states", "program": "our DFT code", "known_error": "In our tests on 61 crystals, our DFT code and VASP agreed within 0.05 eV on a centre and 1 point on a share nine times in ten, but another choice of orbitals often changes a share by 10 to 60% of itself, and typically moves a centre by 0.1 eV, or by 0.3 for an early metal's d and 0.7 for a metal's p."}, "notes": ["Our DFT code projects the states on free atoms' orbitals, made orthogonal by Löwdin's method, and our own script averages over energy, so counts and shares are approximate.", "A shell's centre is the mean energy of the middle 80% of its filled states, over all its element's atoms, and its marks are the means around their 10% and 90% points. Its count includes its share of the bonds, so a formally empty shell has one too.", "Energies are from the Fermi level, and states are counted down to −12 eV, or −17 for Ga 4s, Ga 4p and Al 3p. A shell may have gaps between its marks, so its centre is a mean and needn't be a level. Weight in a distant band can pull a mark far out, and the centre too.", "Densities of states are of both spins, and are converged to about 5%, except beside narrow peaks and in dips. Those at the Fermi level are averaged over about 0.1 eV, so beside a steep edge they take in its tail.", "The rest of the states lies in shells that aren't named, such as most elements' outer s, or in no orbital, as between the atoms. Most metals' empty p shells aren't projected on, so their neighbours' counts and shares take in part of that weight.", "The empty d shell of Sr is projected on for the shares, and not for the counts.", "The d shell of Sr is wide enough to take in part of the neighbours' states, so its weight at the Fermi level can be too high."], "values": {"filled_shells": {"Ag 4d": {"electrons_per_atom": 9.7, "centre_eV": -5.13, "lower_mark_eV": -5.9, "upper_mark_eV": -4.0}, "Ga 4s": {"electrons_per_atom": 1.2, "centre_eV": -6.49, "lower_mark_eV": -9.1, "upper_mark_eV": -2.0}, "Ga 4p": {"electrons_per_atom": 2.5, "centre_eV": -2.75, "lower_mark_eV": -6.7, "upper_mark_eV": -0.5}, "Al 3p": {"electrons_per_atom": 2.3, "centre_eV": -3.24, "lower_mark_eV": -7.7, "upper_mark_eV": -0.7}}, "states_at_the_fermi_level_per_eV_per_atom": 0.29, "mean_states_per_eV_per_atom_in_ranges_from_the_fermi_level": {"−1.5 to 0 eV": 0.41, "−0.3 to 0 eV": 0.32, "0 to 0.3 eV": 0.28, "0 to 1.5 eV": 0.24}, "shares_at_the_fermi_level_percent": {"Ga 4p": 46, "Sr 4d": 20, "Al 3p": 19, "Ga 4s": 6, "Ag 4d": 3, "the rest": 7}, "states_at_the_fermi_level_per_eV_per_atom_of_its_element": {"Sr 4d": 0.29, "Ag 4d": 0.077, "Ga 4s": 0.041, "Ga 4p": 0.34, "Al 3p": 0.18}}, "structure": {"cell": {"a": 4.411, "c": 10.971}, "sites": [["Sr", "2g", 0, 0.5, 0.2521], ["Ag", "1a", 0, 0, 0], ["Ga", "1c", 0.5, 0.5, 0.5], ["Ga", "1d", 0, 0, 0.5], ["Ga", "2g", 0, 0.5, 0.8652], ["Al", "1b", 0.5, 0.5, 0], ["Al", "2g", 0, 0.5, 0.6314]], "relaxed_in": "r²SCAN", "starting_structure": "a calculated one from the Alexandria database"}, "ground_state": {"method": "r²SCAN", "program": "our DFT code", "energy_above_hull_meV_per_atom": 31, "magnetic_order": "none"}, "notes_on_the_results": {"notes": ["Within 1.5 eV of the Fermi level the density of states, per eV and atom and averaged over about 0.1 eV, is highest (0.52) at −0.80 eV. Within 1.5 eV of the Fermi level it is lowest (0.099) at +0.70 eV."]}, "run_times": {"this_property": ["Our DFT code, r²SCAN single point with density of states, 2 runs (10 atoms, 256 k-points, 1,350-point k-mesh for the density of states): 24 to 31 s each on 16 vCPUs (AMD EPYC).", "Of these, the runs added for the analysis of the shells (methods run: r²SCAN) used 6.4 vCPU-minutes.", "Of these, the runs added for the analysis of the Fermi level (methods run: r²SCAN) used 8.3 vCPU-minutes.", "A calculation may also rest on runs that weren't added for it."]}}